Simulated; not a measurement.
{"formula": "NaSbTeSe", "space_group": "R3m", "property": "band gap", "method": {"name": "HSE06, without phonons or spin–orbit coupling, but for the values that name the coupling", "program": "dft", "known_error": "In our tests on 150 semiconductors to which it gave 1 to 4 eV, HSE06 missed the measured gap by 0.3 eV on average, and was up to about 1 eV too narrow in ionic ones."}, "notes": ["HSE06's band edges were sought on its k-mesh, at points where the ground state's bands lie at or near their edges, and where its own levels pointed to a narrower gap. So a place that symmetry doesn't fix is usually taken from those bands, and is only rough.", "The change that spin–orbit coupling makes to the gap is from HSE06 made self-consistent with it.", "In our tests on 16 gaps under 4 eV, HSE06 with the coupling was 0.2 eV narrower than measured on average, and it can be 1 eV narrower in an ionic crystal.", "Coordinates of k are in the reciprocal axes of the conventional cell."], "structure": {"cell": {"a": 4.241, "c": 21.702}, "sites": [["Na", "3a", 0, 0, 0], ["Sb", "3a", 0, 0, 0.485], ["Te", "3a", 0, 0, 0.2347], ["Se", "3a", 0, 0, 0.7445]], "relaxed_in": "r²SCAN+rVV10", "starting_structure": "a calculated one from the Alexandria database"}, "values": {"band_gap_eV": 1.3, "gap_type": "indirect", "valence_top_at": "near k = (0.18, 0.18, 0)", "conduction_bottom_at": "zone-boundary point k = (0, 0, 1.5)", "least_direct_gap_eV": 1.62, "least_direct_gap_at": "zone-boundary point k = (0, 0, 1.5)", "band_gap_with_spin_orbit_eV": 1.12, "least_direct_gap_with_spin_orbit_eV": 1.4}, "ground_state": {"method": "r²SCAN+rVV10", "program": "dft", "energy_above_hull_meV_per_atom": 15, "band_gap_eV": 1.08, "band_gap_with_spin_orbit_eV": 0.92, "magnetic_order": "none"}, "run_times": {"this_property": ["HSE06 single point with band energies, 2 runs (4 atoms): 9 s (32 k-points, bands at 2 k-points) and 19 s (196 k-points, bands at 4 k-points) on 16 vCPUs.", "HSE06+SOC single point with band energies (4 atoms, 32 k-points, bands at 2 k-points): 87 s on 16 vCPUs (Intel Xeon).", "Together these used 31 vCPU-minutes."]}}